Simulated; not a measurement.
{"formula": "Ca2LaMg5", "space_group": "I4/mmm", "property": "relaxed structure and formation energy", "method": {"name": "r²SCAN", "program": "dft", "known_error": "On alloys and other crystals with few anions or none in our tests, it missed measured formation enthalpies by 0.05 eV per atom and volumes by 1.5% on average. Its competing phases and elements may have used any of our builds. Put on one zero, their energies agreed within 0.13 meV per atom in nine of ten, but about one magnetic run in fifty ended in another state."}, "notes": ["A learned potential took the relaxation's first steps, and DFT finished it. No distortion of lower symmetry was looked for, except any that an order of spins or orbitals brings, so the crystal may be unstable against one.", "The hull is built from a list of measured and predicted phases of these elements, in the same method. Most of those were relaxed by a learned potential and then loosely by DFT, which in a few left the potential's cell as it was.", "The states at the Fermi level are averaged over about 0.1 eV.", "A label such as Mg1 counts that element's sites, in the structure's order.", "The formation energy is relative to fcc Ca, double hcp La and hcp Mg.", "Our list of phases has no other structure of this formula, so none was compared."], "values": {"formation_energy_eV_per_atom": -0.081, "energy_above_hull_meV_per_atom": 51, "cohesive_energy_eV_per_atom": 2.16, "band_gap_eV": 0.0, "states_at_fermi_level_per_eV_per_atom": 0.58, "unenhanced_sommerfeld_coefficient_mJ_per_K2_per_mol_of_atoms": 1.37, "density_g_per_cm3": 2.45, "volume_Å3_per_atom": 28.89, "magnetic_order": "none", "dimensions_of_bonding": 3, "is_polar": false, "nearest_neighbours_Å": {"La–Mg": 3.29, "Mg–Mg": 3.29, "Ca–Mg": 3.34}, "neighbours": {"Ca": "9 Mg (4 at 3.34, 4 at 3.47 and 1 at 3.73 Å), 4 Ca at 3.89 Å and 1 La at 3.95 Å", "La": "12 Mg (8 at 3.29 and 4 at 3.88 Å) and 2 Ca at 3.95 Å", "Mg1": "8 Mg at 3.29 Å, 2 Ca at 3.73 Å and 4 La at 3.88 Å", "Mg2": "2 La at 3.29 Å, 3 Mg (2 at 3.29 and 1 at 3.64 Å) and 4 Ca (2 at 3.34 and 2 at 3.47 Å)"}, "lowest_mixture_of_other_formulas": [{"formula": "CaMg2", "space_group": "P6_3/mmc", "share_of_atoms": 0.562, "formation_energy_eV_per_atom": -0.131, "structure_is_from": "the Materials Project"}, {"formula": "CaLaMg2", "space_group": "Fm-3m", "share_of_atoms": 0.25, "formation_energy_eV_per_atom": -0.12, "structure_is_from": "the Materials Project"}, {"formula": "LaMg2", "space_group": "Fd-3m", "share_of_atoms": 0.188, "formation_energy_eV_per_atom": -0.15, "structure_is_from": "the Materials Project"}], "energy_above_that_mixture_meV_per_atom": 51}, "structure": {"cell": {"a": 5.486, "c": 15.358}, "sites": [["Ca", "4e", 0, 0, 0.2571], ["La", "2a", 0, 0, 0], ["Mg", "2b", 0, 0, 0.5], ["Mg", "8g", 0, 0.5, 0.1185]], "relaxed_in": "r²SCAN", "before_relaxation": {"source": "a calculated one from the Alexandria database", "space_group": "I4/mmm", "cell": {"a": 5.466, "c": 15.443}, "sites": [["Ca", "4e", 0, 0, 0.2562], ["La", "2a", 0, 0, 0], ["Mg", "2b", 0, 0, 0.5], ["Mg", "8g", 0, 0.5, 0.1187]]}}, "notes_on_the_results": {"notes": ["No moments survive from a start with parallel spins."]}, "run_times": {"relaxation_and_ground_state": ["The learned potential PET-MAD, first guess at the structure, which DFT may not use (8 atoms): 11 s on 4 vCPUs (AMD EPYC).", "r²SCAN single point, 4 runs (8 atoms): from 7 s (147 k-points, light settings) to 12 s (392 k-points) on 4 vCPUs (AMD EPYC), summing to 39 s.", "r²SCAN relaxation (8 atoms, 200 k-points, 6 steps): 19 s on 4 vCPUs (AMD EPYC).", "r²SCAN single point with band energies (8 atoms, 200 k-points, bands at 99 k-points): 19 s on 4 vCPUs (AMD EPYC).", "Together these used 5.9 vCPU-minutes."]}}